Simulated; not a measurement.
{"formula": "ScMn2Al4", "space_group": "I4/mmm", "property": "optical response and colour of a metal", "method": {"name": "r²SCAN", "program": "dft", "known_error": "In our tests on 21 metals, its reflectance near 633 nm missed the measured one by 4 percentage points in the median, but by 19 to 28 in copper, TiN and AuAl₂, and in an earlier test by 38 in VN."}, "notes": ["The spectrum is that of independent particles, without local fields or spin–orbit coupling. The free electrons' damping isn't calculated, but taken as 0.1 eV. The transitions between bands are smeared by 0.1 eV, and their lifetimes, which would smooth peaks and dips, are left out.", "A reflectance is a flat surface's at normal incidence, and the colour is that of its mirror reflection in daylight. They and ε are means over polarisations. The film is free-standing and has that mean ε, and the sunlight is AM1.5G. The sphere is far smaller than the wavelength, and a value for a range is a mean over photon energy.", "These are the figures of the magnetic order that is given, and can change much with that order. The plasma energy and colour can be far off if the moments are false. Its magnetic order, with its orbitals, has less symmetry than the structure, and so adds to any difference between polarisations. Domains, or warmth, would average that part out.", "The lowest plasmon is taken as the first energy at which ε₁ rises through zero with an ε₂ under 2, or under 5 if that zero is sharp. The strongest peak of energy loss can lie far higher. Over 8 eV ε₁ often grazes zero, so the plasmon can be many eV wide, and another zero could have counted. Its energy hasn't been tested against measurement.", "The remaining notes are on the crystal's structure and ground state.", "r²SCAN can give a metal moments that are too large, or that the real one lacks, and can choose the wrong order."], "caution": "The crystal's structure or ground state is in some doubt; see the notes after the results.", "structure": {"cell": {"a": 6.534, "c": 5.134}, "sites": [["Sc", "2a", 0, 0, 0], ["Mn", "4d", 0, 0.5, 0.25], ["Al", "8h", 0.3022, 0.3022, 0]], "relaxed_in": "r²SCAN", "starting_structure": "a calculated one from the Alexandria database"}, "values": {"unscreened_plasma_energy_of_free_electrons_eV": 3.03, "polarisation_of_plasmon_and_onset": "along c", "lowest_plasmon_eV": 16.23, "interband_onset_eV": null, "reflectance_percent": {"450 nm": 46, "550 nm": 48, "633 nm": 48, "650 nm": 48}, "permittivity_at_633_nm": {"ε1": 3.0, "ε2": 17}, "interband_ε2": {"0.5 eV": 65, "0.75 eV": 42, "1 eV": 30, "1.25 eV": 24, "1.5 eV": 20, "2 eV": 17, "3 eV": 14, "5 eV": 12}, "colour_CIELAB": {"L*": 75, "a*": -1, "b*": 2, "C*": 3}, "sunlight_absorbed_by_an_opaque_piece_percent": 46, "daylight_through_a_10_nm_film_percent": 27, "width_of_hyperbolic_range_eV": null, "absorption_of_a_small_sphere_in_water_um2_per_um3": {"400 to 700 nm": 15, "700 to 1350 nm": 6.3}, "mean_interband_ε2_from_800_to_2500_nm": 34}, "ground_state": {"method": "r²SCAN", "program": "dft", "energy_above_hull_meV_per_atom": 57, "magnetic_order": "antiferromagnetic"}, "notes_on_the_results": {"notes": ["The free electrons' plasma energy is 3.03 eV (3.0 across c and 3.2 along c). The plasmon is given for light polarised along c, where the crystal conducts best. That polarisation's ε₁ first rises through zero at 0.71 eV, but with an ε₂ of 32 that is too damped to count as a plasmon. The lowest zero that is sharp, or has little loss, is the plasmon at 16.23 eV.", "For light polarised along c, the ε₂ of the transitions between bands is already over 1 at 0.3 eV, the lowest energy that is looked at, so no onset is given. A clear window, in which it stays under 1 just above the plasmon, is looked for only where the plasmon lies under 5 eV.", "At 633 nm, depending on the polarisation, it reflects 50% across c and 45% along c, a contrast of 5 points.", "The absorption of a small sphere of it in water has no strong, clear peak between 0.5 and 5 eV, but rises to 44 μm² per μm³ by 5 eV. The sphere's plasmon needs ε₁ near −3.5 and a small ε₂.", "From 4.38 eV to 5.11 eV, ε₁ is negative for one polarisation and positive for another, and that is the widest of several such stretches. But to count as hyperbolic it has to be larger in size than ε₂ in both, and no such range is 0.05 eV wide. Within that stretch it comes nearest at 4.57 eV, where ε is −1.6 + 14i across c and 1.8 + 13i along c.", "The order of its spins splits polarisations that the structure makes alike, so its contrast between polarisations and any hyperbolic range may owe something to that order, and aren't given as values.", "The remaining notes are on the crystal's structure and ground state.", "The crystal's relaxation began in space group Immm with 7 atoms in the primitive cell, and ended within 0.03 Å of the higher symmetry of space group I4/mmm.", "In its magnetic order, a distortion strains the crystal by up to 0.4% and shifts atoms by up to 0.01 Å, which is averaged out in the structure that is given."]}, "run_times": {"this_property": ["r²SCAN single point with independent-particle optics (14 atoms, 384 k-points, 192-point k-mesh for the optics, 152 bands, k·p interpolation between the k-points, spin-polarised): 73 s on 16 vCPUs (AMD EPYC)."]}}